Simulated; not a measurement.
{"formula": "Sc2MnPd9", "space_group": "P4/mmm", "property": "electric field gradients and quadrupole couplings", "method": {"name": "r²SCAN", "program": "our DFT code", "known_error": "In our tests on 74 crystals, none a known magnet or with a U, 83 quadrupole couplings lay typically 10% from the measured ones, but small ones can be far off, and in four salts with nearly degenerate d orbitals Fe's Mössbauer splittings were mostly 1.6 to 3 times too large."}, "notes": ["The gradients are for atoms at rest. Vzz is the tensor's principal value of largest size. A coupling is the size of eQVzz/h, for the isotope's tabulated quadrupole moment Q (Stone, IAEA, INDC(NDS)-0833, 2021). A site's number counts its element's sites in the structure's order.", "The gradients are those of the magnetic state, whose order, uneven filling of the orbitals or slight distortion can give a site a gradient or an asymmetry that the structure's symmetry forbids. Where it makes a site's atoms differ, the largest is given. An NQR line leaves out the hyperfine field of that order, which would split it.", "The remaining notes are on the crystal's structure and ground state.", "r²SCAN can give a metal moments that are too large, or that the real one lacks, and can choose the wrong order."], "caution": "Some of these results are doubtful; see the notes after them.", "values": {"sites": {"Sc": {"Vzz_1e21_V_per_m2": -0.1, "asymmetry": 0.0, "Vzz_axis": "along c", "isotope": "45Sc", "quadrupole_coupling_size_MHz": 0.53, "highest_NQR_line_MHz": 0.113}, "Mn": {"Vzz_1e21_V_per_m2": -0.01}, "Pd1": {"Vzz_1e21_V_per_m2": -2.24, "asymmetry": 0.0, "isotope": "105Pd", "quadrupole_coupling_size_MHz": 35.7, "highest_NQR_line_MHz": 10.7}, "Pd2": {"Vzz_1e21_V_per_m2": -8.19, "asymmetry": 0.23, "isotope": "105Pd", "quadrupole_coupling_size_MHz": 131, "highest_NQR_line_MHz": 38.8}, "Pd3": {"Vzz_1e21_V_per_m2": -8.89, "asymmetry": 0.0, "isotope": "105Pd", "quadrupole_coupling_size_MHz": 142, "highest_NQR_line_MHz": 42.5}, "Pd4": {"Vzz_1e21_V_per_m2": -5.35, "asymmetry": 0.07, "isotope": "105Pd", "quadrupole_coupling_size_MHz": 85.3, "highest_NQR_line_MHz": 25.6}}}, "structure": {"cell": {"a": 3.949, "c": 11.871}, "sites": [["Sc", "2g", 0, 0, 0.3304], ["Mn", "1a", 0, 0, 0], ["Pd", "1c", 0.5, 0.5, 0], ["Pd", "2e", 0, 0.5, 0.5], ["Pd", "2h", 0.5, 0.5, 0.3322], ["Pd", "4i", 0, 0.5, 0.1632]], "relaxed_in": "r²SCAN", "starting_structure": "a calculated one from the Alexandria database"}, "ground_state": {"method": "r²SCAN", "program": "our DFT code", "energy_above_hull_meV_per_atom": 8, "magnetic_order": "antiferromagnetic", "kind_of_order_is_decided_in_this_method": false}, "notes_on_the_results": {"notes": ["At Sc, a coarser mesh of k-points changes the gradient by 10%.", "The gradient at Pd1, Pd2, Pd3 and Pd4 is what is left of large parts that cancel. In our repeats of gradients over 0.3 × 10²¹ V/m² that passed our other checks, our DFT code's and VASP's sizes differed by over a quarter at 3 of 36 sites of Pd and 12 of 55 of Pt.", "At Mn, Pd1, Pd2, Pd3 and Pd4, a coarser mesh of k-points may change the gradient by up to a quarter, or by 0.04 × 10²¹ V/m² where it is small.", "At Mn the asymmetry comes out as 0.00, and 55Mn's coupling and highest NQR line as 0.058 and 0.017 MHz. Only Vzz is given as a value, and it shows only that the gradient is near zero, since in a metal so small a one may be mostly the k-mesh's noise.", "The remaining notes are on the crystal's structure and ground state.", "The magnetic order is undecided, since the lowest states are too close to rank with confidence."]}, "run_times": {"this_property": ["Our DFT code, r²SCAN single point with electric field gradients, 2 runs (24 atoms, spin-polarised): 71 s (324 k-points) and 96 s (512 k-points) on 16 vCPUs (Intel Xeon)."]}}